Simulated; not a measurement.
{"formula": "FeSn2", "space_group": "Fddd", "property": "plasma frequency and Fermi velocity", "method": {"name": "r²SCAN", "program": "The DFT code and BoltzTraP2 26.3.1", "known_error": "In our tests on 28 metals, its plasma frequencies missed the measured ones by 13% in the median and were mostly too high, most of all in the magnets Fe and FeSn, at 1.7 and 2.6 times the measured."}, "notes": ["BoltzTraP2 interpolated the bands from 2799 irreducible k-points. The sums over the Fermi surface are at 300 K, without spin–orbit coupling. The plasma frequency is Drude's, unscreened. All electrons are taken to have one mean free path λ, which isn't calculated. Correlations that make electrons heavier are left out.", "These are the figures of the magnetic order that is given, and can change much with that order.", "The remaining notes are on the crystal's structure and ground state.", "r²SCAN puts the magnetic metals Cr, Fe and Co too low in energy beside many of their compounds, so one that has been made can seem unstable, most of all where that element is among its competing phases. r²SCAN puts grey tin, the reference for Sn, about 0.1 eV per atom too far below white tin, the metal (against the real difference in Mehl et al., arXiv:2010.07168). So a metal's formation energy can be about 0.1 eV too high for each Sn atom, as our fit to measured intermetallics also finds, with a wide scatter. That changes its energy above the hull only where elemental Sn is a competing phase.", "r²SCAN can give a metal moments that are too large, or that the real one lacks, and can choose the wrong order."], "caution": "The crystal's structure or ground state is in some doubt; see the notes after the results.", "values": {"plasma_frequency_eV": 4.73, "rms_fermi_velocity_1e5_m_per_s": 6.41, "resistivity_times_mean_free_path_1e-16_ohm_m2": 16.8, "lowest_plasma_frequency_eV": 4.41, "highest_plasma_frequency_eV": 4.93, "resistivity_times_mean_free_path_along_best_axis_1e-16_ohm_m2": 15.1, "resistivity_times_mean_free_path_along_worst_axis_1e-16_ohm_m2": 18.6, "spin_polarisation_of_current_percent": 79}, "structure": {"origin_choice": 2, "cell": {"a": 5.414, "b": 9.308, "c": 18.752}, "sites": [["Fe", "16g", 0.125, 0.125, 0.2511], ["Sn", "16f", 0.125, 0.2909, 0.125], ["Sn", "16g", 0.125, 0.125, 0.5443]], "relaxed_in": "r²SCAN", "starting_structure": "a calculated one from the Alexandria database"}, "ground_state": {"method": "r²SCAN", "program": "dft", "energy_above_hull_meV_per_atom": 159, "magnetic_order": "ferromagnetic"}, "notes_on_the_results": {"notes": ["The plasma frequency is 4.93 eV along c, 4.83 along b and 4.41 along a, with a root mean square of 4.73.", "The resistivity times λ is 15.1 × 10⁻¹⁶ Ω m² along b, 16.9 along c and 18.6 along a, with a harmonic mean of 16.8.", "The mean plasma frequency is 4.48 eV for the majority spin and 1.53 eV for the minority spin, which add in squares. In these sums the two spins have 0.21 and 0.20 states per eV and atom, with root-mean-square velocities of 8.40 and 2.99 × 10⁵ m/s. With one relaxation time, the current's spin polarisation is 79%, in favour of the majority spin.", "The remaining notes are on the crystal's structure and ground state.", "Another structure of this formula, a measured one (COD 8102963) in space group I4/mcm, lies 34 meV per atom below the crystal."]}, "run_times": {"this_property": ["r²SCAN single point with band energies, 14 runs (12 atoms, 384 k-points, spin-polarised): from 24 s (bands at 66 k-points) to 74 s (bands at 560 k-points) on 16 vCPUs (AMD EPYC), summing to 13 min.", "BoltzTraP2, band interpolation and Boltzmann transport, 5 runs (12 atoms, 14 bands): from 18 s (66 irreducible k-points) to 74 s (2,799 irreducible k-points) on 4 vCPUs (Intel Xeon), summing to 3.2 min.", "Together these used 3.8 vCPU-hours."]}}